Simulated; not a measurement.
{"formula": "Cr4OF11", "space_group": "C2", "property": "refractive index and optical absorption", "method": {"name": "r²SCAN+U by independent particles, moved to HSE06's gap, without excitons, local fields, phonons or spin–orbit coupling", "program": "dft", "known_error": "We have no test on magnets, and in our tests on 54 other crystals with direct gaps over 1.2 eV, it missed the refractive index measured below the gap by 3% on average."}, "notes": ["The onsets share the error of HSE06's gap. In our tests on 44 magnetic insulators of 3d metals, HSE06 missed the measured gap, mostly an edge of absorption, by 0.7 eV on average, and was usually too wide.", "Coordinates of k are in the reciprocal axes of the conventional cell.", "The remaining notes are on the crystal's structure and ground state.", "In our tests on five chlorides and bromides, the gap in r²SCAN with a U was up to 1.5 eV too narrow. We have tested no fluoride, whose gap may be several eV too narrow.", "r²SCAN+U can choose the wrong magnetic order, or give one to a crystal that really has none."], "caution": "Some of these results are doubtful; see the notes after them.", "structure": {"cell": {"a": 9.2, "b": 4.928, "c": 8.45, "beta": 107.16}, "sites": [["Cr", "4c", 0.1173, 0, 0.8832], ["Cr", "4c", 0.1266, 0.4956, 0.3734], ["O", "2a", 0, 0.1302, 0], ["F", "2b", 0, 0.6261, 0.5], ["F", "4c", 0.0006, 0.1794, 0.3133], ["F", "4c", 0.0011, 0.6799, 0.1815], ["F", "4c", 0.2467, 0.8687, 0.7528], ["F", "4c", 0.2496, 0.3122, 0.5655], ["F", "4c", 0.2498, 0.8099, 0.0656]], "relaxed_in": "r²SCAN+U (U = 1 eV on Cr)", "starting_structure": "a calculated one from the Alexandria database"}, "values": {"refractive_index_at_long_wavelengths": 1.76, "electronic_permittivity": 3.11, "refractive_index_at_589_nm": 1.85, "refractive_index_at_589_nm_by_polarisation": {"at 50° from c": 1.67, "along b": 1.68, "at 33° from a": 2.15}, "birefringence_at_long_wavelengths": 0.324, "birefringence_at_589_nm": 0.471, "abbe_number": null, "onset_of_direct_absorption_at_1_per_μm_eV": 2.96, "onset_above_band_gap_eV": 0.25, "onset_of_direct_absorption_at_10_per_μm_eV": 3.03, "direct_absorption_at_589_nm_per_μm": 0, "efficiency_of_an_ideal_solar_cell_0.5_μm_thick_by_direct_absorption_percent": 5.7}, "ground_state": {"method": "r²SCAN+U", "program": "dft", "energy_above_hull_meV_per_atom": 28, "magnetic_order": "ferromagnetic", "kind_of_order_is_decided_in_this_method": false}, "notes_on_the_results": {"notes": ["Every transition is moved up by 1.62 eV, which makes the least direct gap 2.71 eV, as in HSE06. That is also its band gap. The calculated cell is nearly 2 copies of a smaller one, whose bands it folds together, so the least direct gap here may be an indirect gap of that smaller cell.", "The transition across r²SCAN+U's least direct gap, at the zone-boundary point k = (0, 0, 0.5) in this cell's folded zone, is forbidden or nearly so: its Kane energy 2|p|²/m is under 0.01 eV. No transition at that point up to 3.0 eV higher has a mean Kane energy of 1 eV.", "Some polarisation reaches 1 per μm at 2.76 eV, and at 3.12 eV all of them do, a spread of 0.36 eV. The first polarisation lies along a and the last along b, 90° apart. In between, the strongest absorption falls back to 0.00 per μm, at 2.90 eV.", "Up to 10 eV, the mean ε₂, smoothed by 0.1 eV, has peaks of 2.3 at 3.4 eV, 1.3 at 5.7 eV and 3.8 at 9.5 eV.", "The mean index rises by 0.1049 from 656 to 486 nm, for an Abbe number of 8.1, which doesn't count, since the crystal absorbs at or near those wavelengths.", "Sunlight (AM1.5G) offers 3.9 mA/cm² above the band gap of 2.71 eV, of which a film 500 nm thick on a mirror, with no reflection at its front, absorbs 2.6. With only the radiative loss of a perfect absorber with that gap, a film's efficiency would be 5.7%. That is as uncertain as the absorption near the edge.", "The shift exceeds the gap that it corrects, so the strength of the absorption near the edge is uncertain. Where that absorption is strong, the index is uncertain too, even at long wavelengths. In a magnet one shift for all transitions is crude, and those within an ion's own shell, which colour many such crystals, are missing.", "The remaining notes are on the crystal's structure and ground state.", "The magnetic order is undecided, since the runs disagree on how the lowest states rank."]}, "run_times": {"this_property": ["HSE06 single point with band energies (16 atoms, 50 k-points, bands at 5 k-points, spin-polarised): 42 s on 16 vCPUs (Intel Xeon).", "r²SCAN+U single point with independent-particle optics (16 atoms, 240 k-points, 138 bands, k·p interpolation between the k-points, spin-polarised): 83 s on 16 vCPUs (AMD EPYC).", "r²SCAN+U single point with independent-particle optics (16 atoms, 240 k-points, 1 k-point for the optics, 41 empty bands, spin-polarised): 71 s on 16 vCPUs (AMD EPYC).", "Together these used 52 vCPU-minutes."]}}